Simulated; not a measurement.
{"material": "amorphous SiO₂/largely crystalline HfO₂ with an oxide layer of 50% Mg and 50% Th", "family": "dipole layers between amorphous silica and largely crystalline hafnia", "design": {"dopant": "Th", "codopant": "Mg", "share": 50}, "added_cations_1e14_per_cm2": {"Mg": 3.63, "Th": 3.63}, "method": "Learned potentials made this structure. NEP89 quenched the two films, and PET-MAD relaxed them, and then, with every mass set to 25 u, melted the middle of the stack at 5000 K, held it at 3200 K for 4.5 ps, cooled it to 1400 K in 9 ps and then to 100 K, and relaxed it. r²SCAN at 500 eV (PAW, Γ point, dipole correction) then relaxed it for up to 12 steps, towards 0.12 eV/Å. Atoms tagged 0 stayed where the potentials put them, and those tagged 2 moved as one body. The undoped stacks' and crystalline oxides' values were calculated beforehand in the DFT code, with the same PAW files. A threshold shift is the vacuum step of a blank, which is the same stack with a layer of HfO₂, less this stack's.", "check_against_measurements": "This method missed its check: for six elements, differences between mean shifts were 0.32 V off, where 0.25 was allowed and predicting no change gives 0.44. That supports a large change's direction, and not its size. The other quantities are unchecked. No measured shift was compared for Th.", "limits": "There is no silicon channel, gate metal or fixed charge, and the layer was put at the interface by hand. The potentials have no explicit long-range electrostatics. PET-MAD's energies favour large dipoles more than r²SCAN's do, so it probably exaggerates differences between layers. The slab's free faces can set its gap. The melt's height is fixed by an assumed volume for each oxide, which the added thickness mostly repeats.", "note": "This is one small glass. Its step scatters from glass to glass by 0.6 to 1.2 V, depending on the layer, so only the mean of many is a prediction. A state's shares are as the DFT code divides it among the atoms, and another division would give other shares.", "zero_of_the_shifts": "The blank only adds HfO₂ to HfO₂, which should shift nothing, yet its vacuum step lies 0.26 ± 0.05 V from that of the stack with no layer, for an unknown cause. So the zero of these shifts is unsure by about that much, and those from the blank were mostly more negative than the measured ones.", "threshold_shift_of_all_cells_V": {"mean": -0.279, "standard_error": 0.066, "cells": 128, "mean_from_the_stack_with_no_layer": -0.014}, "r2SCAN": {"vacuum_step_hafnia_less_silica_eV": -0.141, "slab_gap_eV": 4.057, "highest_filled_state_shares": {"Si": 0.0, "O": 0.95, "Hf": 0.05, "Mg": 0.0, "Th": 0.0}, "lowest_empty_state_shares": {"Si": 0.09, "O": 0.57, "Hf": 0.22, "Mg": 0.03, "Th": 0.09}, "threshold_shift_V": -1.333, "largest_force_left_eV_per_angstrom": 0.077, "dopants": {"Mg": {"effective_coordination_number": 4.03, "oxygen_bond_angstrom": 1.984, "share_of_its_oxygens_on_Si": 0.64, "share_of_its_oxygens_on_Hf": 0.36}, "Th": {"effective_coordination_number": 5.99, "oxygen_bond_angstrom": 2.336, "share_of_its_oxygens_on_Si": 0.2, "share_of_its_oxygens_on_Hf": 0.76}}, "Si_O_Si_bridges": 43, "oxygens_on_one_Si": 10, "O_O_bonds": 0}, "structure_from_the_learned_potentials": {"cell_angstrom": [10.5, 10.5, 29.0], "elements": "Si Si O O O O O Si O O Si O O O Si O O O Si O O Si Si O O O O Si O O O O Si O Si O Si O Si O O O O O Si O Si Si Si O O Si Si O O O O O O Si O O O O O Si O Si Si O Si O O O O Hf O Hf Hf Hf O O O O O O Hf Hf Hf O O O Hf Hf Hf O O O O O Hf O O O O Hf Hf O O Hf O Hf O O O Hf Hf O O O Hf Hf O O Hf O Hf Hf O Hf O Hf O O O O O O O O O O O O O Mg O O Th Mg O Mg Th O O O Mg O O Th Th O O O", "tags": "00011101010000001100100100011011000111101101111110000000010110110001011022212212211211211212211211212222111122221212121212111122212211111111222211111111111111111111", "positions_angstrom": [[7.484, 8.54, 6.394], [7.099, 0.85, 6.383], [1.597, 6.34, 6.052], [5.994, 0.294, 12.385], [4.566, 6.396, 11.536], [6.367, 3.076, 14.407], [4.735, 9.194, 9.061], [2.017, 9.475, 11.9], [6.748, 2.186, 5.516], [10.257, 1.775, 11.425], [2.865, 2.581, 6.519], [6.34, 3.605, 7.627], [8.898, 7.745, 6.441], [1.711, 3.65, 6.082], [1.023, 4.974, 6.693], [5.766, 0.5, 7.282], [4.793, 5.057, 14.168], [9.069, 6.702, 10.801], [5.43, 6.338, 6.158], [4.28, 2.982, 5.879], [7.55, 2.214, 11.072], [6.027, 9.98, 8.533], [9.657, 0.68, 8.213], [8.519, 4.856, 12.672], [5.428, 6.012, 7.773], [2.886, 7.628, 8.009], [1.308, 4.886, 8.295], [5.048, 3.573, 13.593], [1.129, 6.364, 10.833], [9.919, 5.189, 6.502], [6.672, 0.186, 9.794], [10.323, 6.755, 13.129], [6.574, 5.019, 8.41], [10.076, 2.051, 9.007], [5.82, 3.424, 6.086], [1.634, 3.162, 10.277], [7.038, 0.75, 11.255], [1.482, 1.994, 14.59], [1.33, 6.639, 12.438], [6.456, 7.503, 5.728], [5.302, 3.832, 11.955], [9.883, 4.423, 10.135], [7.07, 8.876, 7.942], [2.215, 5.59, 13.243], [4.826, 5.024, 10.855], [6.324, 4.939, 10.013], [8.84, 6.424, 12.397], [2.799, 1.162, 14.082], [9.823, 0.198, 11.115], [3.097, 2.569, 8.118], [2.08, 8.963, 5.922], [1.762, 10.338, 6.753], [2.645, 7.499, 6.404], [8.332, 1.097, 7.403], [2.472, 10.2, 8.197], [7.482, 9.965, 5.582], [10.321, 6.966, 8.452], [2.611, 9.055, 10.458], [4.007, 6.961, 5.715], [10.295, 6.074, 9.925], [2.63, 0.252, 12.696], [2.395, 1.121, 5.998], [9.618, 10.235, 9.544], [3.733, 4.547, 9.751], [0.201, 0.15, 7.082], [9.241, 6.435, 7.331], [7.943, 5.784, 8.022], [0.032, 2.9, 10.259], [3.154, 8.936, 8.93], [0.422, 9.727, 11.77], [2.472, 3.813, 9.066], [5.884, 4.93, 5.43], [5.428, 4.152, 21.554], [5.43, 7.652, 21.547], [7.955, 0.659, 21.748], [0.061, 7.407, 19.424], [7.952, 7.657, 21.745], [4.171, 0.652, 23.131], [5.785, 7.671, 19.017], [9.421, 4.155, 23.143], [2.701, 7.649, 21.738], [1.063, 9.236, 19.681], [1.715, 2.13, 17.387], [0.181, 0.665, 21.549], [7.298, 3.795, 17.189], [5.119, 1.821, 16.877], [4.173, 4.15, 23.136], [0.114, 2.562, 16.273], [3.539, 2.887, 17.51], [5.461, 2.404, 23.511], [1.254, 2.384, 19.957], [0.177, 4.152, 21.56], [9.421, 7.655, 23.132], [6.986, 1.967, 16.137], [0.64, 4.279, 19.38], [3.022, 2.398, 23.566], [6.611, 9.301, 19.887], [10.362, 0.493, 17.285], [0.213, 9.407, 23.494], [4.873, 4.614, 17.72], [1.59, 9.403, 22.027], [0.179, 7.651, 21.549], [2.705, 0.655, 21.74], [3.022, 9.4, 23.552], [9.38, 5.582, 19.564], [1.337, 0.647, 18.894], [8.774, 9.885, 16.939], [7.181, 0.046, 15.475], [8.272, 5.91, 23.564], [9.425, 0.656, 23.134], [5.432, 0.662, 21.552], [1.586, 2.402, 22.04], [9.511, 8.235, 17.851], [5.461, 9.403, 23.498], [2.859, 4.376, 16.171], [6.837, 5.905, 22.036], [2.897, 6.026, 17.37], [7.953, 4.156, 21.757], [4.358, 2.71, 19.407], [3.023, 5.905, 23.562], [4.537, 4.678, 19.72], [6.84, 9.407, 22.035], [9.814, 3.423, 18.089], [2.137, 7.826, 16.262], [7.942, 4.164, 19.034], [7.048, 2.623, 19.902], [4.17, 7.65, 23.126], [1.585, 5.9, 22.039], [8.274, 9.406, 23.563], [3.888, 8.848, 16.025], [0.212, 5.907, 23.51], [6.837, 2.406, 22.041], [1.435, 6.073, 20.055], [8.862, 2.312, 15.349], [4.413, 6.857, 16.337], [6.494, 5.621, 19.813], [0.218, 4.324, 15.249], [7.546, 0.805, 17.791], [6.926, 7.048, 17.565], [3.226, 0.483, 18.616], [8.274, 2.405, 23.57], [5.461, 5.904, 23.503], [0.213, 2.402, 23.513], [2.702, 4.151, 21.754], [4.008, 6.636, 19.099], [8.893, 4.111, 14.448], [4.979, 9.102, 17.72], [0.777, 6.14, 17.732], [6.242, 5.59, 16.07], [4.037, 6.728, 13.36], [9.114, 8.823, 15.246], [2.047, 4.019, 14.426], [5.537, 0.701, 19.057], [8.393, 10.374, 11.838], [2.604, 4.395, 18.75], [8.422, 5.812, 15.363], [7.373, 3.972, 11.43], [3.388, 0.153, 15.185], [7.678, 7.361, 12.912], [10.244, 6.948, 15.848], [6.97, 9.278, 13.728], [3.757, 2.551, 13.759], [4.944, 8.329, 14.323], [2.15, 8.053, 12.746]]}, "structure_after_r2SCAN": {"cell_angstrom": [10.5, 10.5, 29.0], "elements": "Si Si O O O O O Si O O Si O O O Si O O O Si O O Si Si O O O O Si O O O O Si O Si O Si O Si O O O O O Si O Si Si Si O O Si Si O O O O O O Si O O O O O Si O Si Si O Si O O O O Hf O Hf Hf Hf O O O O O O Hf Hf Hf O O O Hf Hf Hf O O O O O Hf O O O O Hf Hf O O Hf O Hf O O O Hf Hf O O O Hf Hf O O Hf O Hf Hf O Hf O Hf O O O O O O O O O O O O O Mg O O Th Mg O Mg Th O O O Mg O O Th Th O O O", "tags": "00011101010000001100100100011011000111101101111110000000010110110001011022212212211211211212211211212222111122221212121212111122212211111111222211111111111111111111", "positions_angstrom": [[7.484, 8.54, 6.394], [7.099, 0.85, 6.383], [1.597, 6.34, 6.052], [5.929, 0.371, 12.342], [4.47, 6.424, 11.499], [6.205, 3.112, 14.31], [4.735, 9.194, 9.061], [1.944, 9.466, 11.86], [6.748, 2.186, 5.516], [10.234, 1.762, 11.42], [2.865, 2.581, 6.519], [6.34, 3.605, 7.627], [8.898, 7.745, 6.441], [1.711, 3.65, 6.082], [1.023, 4.974, 6.693], [5.766, 0.5, 7.282], [4.597, 5.058, 14.089], [8.983, 6.695, 10.71], [5.43, 6.338, 6.158], [4.28, 2.982, 5.879], [7.544, 2.231, 11.008], [6.027, 9.98, 8.533], [9.657, 0.68, 8.213], [8.398, 4.874, 12.582], [5.428, 6.012, 7.773], [2.886, 7.628, 8.009], [1.308, 4.886, 8.295], [4.862, 3.576, 13.526], [1.064, 6.409, 10.816], [9.919, 5.189, 6.502], [6.673, 0.192, 9.777], [10.164, 6.803, 13.054], [6.574, 5.019, 8.41], [10.076, 2.051, 9.007], [5.82, 3.424, 6.086], [1.627, 3.144, 10.277], [7.005, 0.78, 11.237], [1.28, 1.998, 14.462], [1.191, 6.672, 12.421], [6.456, 7.503, 5.728], [5.155, 3.832, 11.89], [9.9, 4.423, 10.113], [7.07, 8.876, 7.942], [2.043, 5.597, 13.213], [4.749, 5.062, 10.811], [6.27, 4.956, 10.003], [8.698, 6.442, 12.298], [2.614, 1.178, 13.998], [9.768, 0.196, 11.104], [3.097, 2.569, 8.118], [2.08, 8.963, 5.922], [1.762, 10.338, 6.753], [2.645, 7.499, 6.404], [8.332, 1.097, 7.403], [2.472, 10.2, 8.197], [7.482, 9.965, 5.582], [10.321, 6.966, 8.452], [2.586, 9.028, 10.445], [4.007, 6.961, 5.715], [10.253, 6.072, 9.91], [2.526, 0.276, 12.602], [2.395, 1.121, 5.998], [9.578, 10.233, 9.528], [3.693, 4.592, 9.682], [0.201, 0.15, 7.082], [9.241, 6.435, 7.331], [7.943, 5.784, 8.022], [0.019, 2.895, 10.267], [3.154, 8.936, 8.93], [0.349, 9.683, 11.717], [2.444, 3.806, 9.059], [5.884, 4.93, 5.43], [5.181, 4.157, 21.421], [5.184, 7.658, 21.414], [7.709, 0.664, 21.615], [-0.176, 7.406, 19.315], [7.706, 7.662, 21.612], [3.925, 0.657, 22.998], [5.512, 7.685, 18.913], [9.174, 4.16, 23.01], [2.455, 7.654, 21.605], [0.837, 9.24, 19.565], [1.424, 2.149, 17.28], [-0.066, 0.67, 21.417], [7.053, 3.81, 17.103], [4.884, 1.84, 16.764], [3.926, 4.155, 23.004], [-0.147, 2.562, 16.16], [3.27, 2.853, 17.411], [5.215, 2.409, 23.378], [1.004, 2.393, 19.829], [-0.07, 4.158, 21.427], [9.175, 7.661, 22.999], [6.752, 1.968, 16.065], [0.4, 4.283, 19.247], [2.775, 2.403, 23.433], [6.368, 9.3, 19.755], [10.09, 0.481, 17.162], [-0.034, 9.412, 23.361], [4.599, 4.614, 17.588], [1.343, 9.408, 21.894], [-0.067, 7.656, 21.416], [2.459, 0.66, 21.608], [2.776, 9.405, 23.419], [9.13, 5.598, 19.444], [1.074, 0.655, 18.778], [8.5, 9.872, 16.86], [6.926, 0.042, 15.414], [8.025, 5.916, 23.432], [9.178, 0.661, 23.002], [5.186, 0.668, 21.419], [1.339, 2.408, 21.907], [9.29, 8.23, 17.731], [5.214, 9.408, 23.366], [2.604, 4.343, 16.064], [6.591, 5.91, 21.903], [2.642, 5.998, 17.252], [7.706, 4.161, 21.624], [4.125, 2.717, 19.286], [2.776, 5.91, 23.43], [4.278, 4.677, 19.597], [6.593, 9.412, 21.902], [9.556, 3.424, 17.968], [1.862, 7.836, 16.148], [7.71, 4.154, 18.948], [6.801, 2.611, 19.783], [3.924, 7.655, 22.993], [1.338, 5.905, 21.906], [8.028, 9.411, 23.43], [3.63, 8.833, 15.938], [-0.035, 5.912, 23.378], [6.591, 2.411, 21.909], [1.195, 6.076, 19.925], [8.612, 2.296, 15.236], [4.134, 6.845, 16.193], [6.245, 5.626, 19.661], [-0.036, 4.324, 15.137], [7.296, 0.819, 17.714], [6.657, 7.16, 17.418], [2.964, 0.557, 18.469], [8.027, 2.41, 23.437], [5.214, 5.909, 23.37], [-0.033, 2.407, 23.38], [2.455, 4.156, 21.621], [3.743, 6.628, 18.972], [8.635, 4.115, 14.374], [4.658, 9.109, 17.651], [0.527, 6.102, 17.61], [6.004, 5.602, 16.002], [3.872, 6.742, 13.319], [8.84, 8.826, 15.145], [1.792, 4.016, 14.345], [5.288, 0.706, 18.957], [8.34, 10.394, 11.824], [2.357, 4.383, 18.631], [8.163, 5.826, 15.252], [7.192, 3.936, 11.467], [3.149, 0.153, 15.111], [7.511, 7.374, 12.756], [10.0, 6.95, 15.76], [6.801, 9.257, 13.674], [3.597, 2.539, 13.68], [4.779, 8.341, 14.261], [2.048, 8.061, 12.737]]}, "run_times": ["melt and quench of 2 cells with the learned potential PET-MAD, 64 runs (164 atoms): 2,047 to 6,307 s each on 4 vCPUs (AMD EPYC, Intel Xeon).", "r²SCAN relaxation, 128 runs (164 atoms): 174 to 1,179 s each on 16 vCPUs (AMD EPYC, Intel Xeon).", "HSE06 single point, 4 runs (164 atoms): 700 to 747 s each on 16 vCPUs (AMD EPYC)."]}